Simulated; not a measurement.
{"formula": "GeTe", "space_group": "Pnma", "property": "refractive index and optical absorption", "method": {"name": "r²SCAN+rVV10 by independent particles, moved to HSE06's gap, without excitons, local fields, phonons or spin–orbit coupling", "program": "dft", "known_error": "In our tests on 54 crystals with direct gaps over 1.2 eV, it missed the refractive index measured below the gap by 3% on average, while Abbe numbers were about a quarter too high, and absorption near the edge was often only half the measured."}, "notes": ["Local fields would lower the index and the absorption most for light polarised perpendicular to its layers. In our tests on four layered semiconductors, that index less the one within the layers was 0.2 to 0.6 too high, so a large birefringence may be half the real one, and a small one many times too small or of the wrong sign. If p, d or f levels of Te form a band edge, spin–orbit coupling mixes them, which can brighten a weak or forbidden transition, though not one that parity forbids, and can shrink the spread between polarisations.", "Coordinates of k are in the reciprocal axes of the conventional cell."], "caution": "Some of these results are doubtful; see the notes after them.", "values": {"refractive_index_at_long_wavelengths": 4.18, "electronic_permittivity": 17.5, "refractive_index_at_589_nm": 5.36, "refractive_index_at_589_nm_by_polarisation": {"along a": 4.28, "along b": 6.4, "along c": 5.21}, "birefringence_at_long_wavelengths": 0.744, "birefringence_at_589_nm": 2.121, "abbe_number": null, "onset_of_direct_absorption_at_1_per_μm_eV": 1.18, "onset_above_band_gap_eV": 0.65, "onset_of_direct_absorption_at_10_per_μm_eV": 1.62, "direct_absorption_at_589_nm_per_μm": 31, "efficiency_of_an_ideal_solar_cell_0.5_μm_thick_by_direct_absorption_percent": 10.5}, "measured": ["Measured on GeTe (R3m): electronic permittivity 35 (2e+20 carriers per cm³).", "Measured on GeTe (R3m): electronic permittivity 37 (crystalline, degenerate p-type).", "Measured on GeTe (R3m): refractive index 6.", "Measured on GeTe (distorted rock-salt, R3m): refractive index 6 (electronic part, low-frequency (long-wavelength) limit).", "Measured on GeTe (R3m): refractive index 6 (polycrystal, 298 K, zero-frequency limit, electronic part only)."], "structure": {"cell": {"a": 11.819, "b": 4.141, "c": 4.633}, "sites": [["Ge", "4c", 0.13, 0.25, 0.0944], ["Te", "4c", 0.358, 0.25, 0.9926]], "relaxed_in": "r²SCAN+rVV10", "starting_structure": "a calculated one from the Materials Project"}, "ground_state": {"method": "r²SCAN+rVV10", "program": "dft", "energy_above_hull_meV_per_atom": 57, "magnetic_order": "none"}, "notes_on_the_results": {"notes": ["Every transition is moved up by 0.26 eV, which makes the least direct gap 0.84 eV, as in HSE06. The band gap in HSE06 is 0.54 eV, and without phonons nothing is absorbed between the two.", "The transition across r²SCAN+rVV10's least direct gap, at a point near k = (0, 0, 0.05), is weak: its Kane energy 2|p|²/m is 0.03 eV, as a mean over polarisations (0.00 along a, 0.00 along b and 0.09 along c). The first transition at that point whose mean Kane energy is 1 eV or more lies 1.20 eV higher.", "Direct absorption that is under 1 per μm, but can still matter in a thick piece, begins at the least direct gap of 0.84 eV.", "Some polarisation reaches 1 per μm at 1.15 eV, and at 1.27 eV all of them do, a spread of 0.12 eV. By axis, it is first reached at 1.18 eV along a, 1.15 eV along b and 1.27 eV along c.", "Up to 8 eV, the mean ε₂, smoothed, has a peak of 29 at 2.8 eV.", "Light of 589 nm lies above the direct gap, so the index there is the real part of a complex one, which we haven't tested and which can change fast with the wavelength. The mean index rises by 0.0818 from 656 to 486 nm, for an Abbe number of 53.3, which doesn't count, since the crystal absorbs at or near those wavelengths.", "Sunlight (AM1.5G) offers 65.6 mA/cm² above the band gap of 0.54 eV, of which a film 500 nm thick on a mirror, with no reflection at its front, absorbs 43.5. With only the radiative loss of a perfect absorber with that gap, a film's efficiency would be 10.5%.", "Spin–orbit coupling, which is left out, narrows the least direct gap by 0.07 eV, and may move the onsets by as much.", "The onsets share the error of HSE06's gap. In our tests on 27 semiconductors to which it gave under 1 eV, HSE06 missed the measured gap by 0.2 eV on average.", "The remaining notes are on the crystal's structure and ground state.", "Started from a learned potential's guess instead, DFT relaxes the crystal into another form, with space group Pnma and 26.71 Å³ per atom, which is 15 meV per atom lower.", "The crystal lies 57 meV per atom above another structure of this formula, one from Alexandria in space group R-3m.", "Another structure of this formula, one from the Materials Project in space group R3m, lies 32 meV per atom below the crystal.", "In r²SCAN+rVV10, a gap as narrow as this crystal's is often half the real one, or less."]}, "run_times": {"this_property": ["HSE06 single point with band energies (8 atoms, 72 k-points, bands at 5 k-points): 90 s on 16 vCPUs (AMD EPYC).", "r²SCAN+rVV10 single point with independent-particle optics, 2 runs (8 atoms, 168 k-points): 14 s (1 k-point for the optics, 13 empty bands) and 3.2 min (41 empty bands) on 4 vCPUs (AMD EPYC).", "Together these used 38 vCPU-minutes."]}}